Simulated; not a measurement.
{"formula": "Al2Se3", "space_group": "Cc", "property": "point defect", "of": {"defect": "Al vacancy", "site": ["Al", "4a", 0.1589, 0.4035, 0.4879]}, "method": {"name": "HSE06 supercell at one k-point, with the atoms held where r²SCAN left them after a search in PBEsol, and corrected for its size", "program": "VASP 6.6.1, with our DFT code for the band gap and the permittivities, and pydefect 0.10.1 for the correction"}, "notes": ["The remaining notes are on the crystal's structure and ground state.", "The gap in r²SCAN is typically 20 to 30% too narrow, by our tests."], "caution": "Some of these results are doubtful; see the notes after them.", "values": {"host_band_gap_eV": 2.89, "stable_charges": [2, 1, -1, -3], "transition_levels": [{"charges": "+2/+1", "above_valence_band_eV": null, "below_conduction_band_eV": null}, {"charges": "+1/-1", "above_valence_band_eV": 0.38, "below_conduction_band_eV": 2.51}, {"charges": "-1/-3", "above_valence_band_eV": 1.37, "below_conduction_band_eV": 1.52}]}, "structure": {"cell": {"a": 11.824, "b": 6.78, "c": 7.392, "beta": 121.09}, "sites": [["Al", "4a", 0, 0.0657, 0], ["Al", "4a", 0.1589, 0.4035, 0.4879], ["Se", "4a", 0.0292, 0.4139, 0.1035], ["Se", "4a", 0.2021, 0.0889, 0.6288], ["Se", "4a", 0.3628, 0.4112, 0.1152]], "relaxed_in": "r²SCAN", "starting_structure": "a measured one from the Crystallography Open Database"}, "ground_state": {"method": "r²SCAN", "program": "our DFT code", "energy_above_hull_meV_per_atom": 0, "magnetic_order": "none"}, "notes_on_the_results": {"notes": ["Charges from +3 to −3 were calculated, in a supercell of 50 atoms whose images lie 10.2 Å apart. There, at one mean-value k-point, away from Γ, VASP relaxed 51 defect structures with PBEsol, and then, with r²SCAN, the best at each charge that the defect held. A relaxation stops, often at its first step in the second functional, once it is predicted to gain under 4 meV more in the first or 8 meV in the second, and that gain is counted. One that runs out of steps may have up to 50 meV left. The size correction (after Kumagai and Oba) uses a static permittivity of 7.2 to 10.3 by axis. Of two sites it is on the one that is lowest at a charge of −3, by 0.94 eV in PBEsol. Its other charges were started only there, and on another site its levels may differ.", "VASP then ran HSE06 on seven of the defect's structures and on the perfect cell, with the atoms held. Those are the states that were stable in r²SCAN or might become so, and the hybrid hasn't tested any other charge. The valence-band top is the perfect cell's highest level, moved by r²SCAN's step from its k-point to the true top, and the gap of 2.9 eV is HSE06's by our DFT code.", "A hybrid can put a charge's structures and spins in another order than r²SCAN does, and tends to favour bonds between anions. So any other one that r²SCAN had relaxed was to be repeated too, if by r²SCAN's differences of energy it would come within 0.2 eV of being stable in HSE06, or within 0.8 eV where it has more such bonds than r²SCAN's choice. None came so near.", "As the Fermi level rises through the gap, the defect's charge goes from +2 to +1, then −1, then −3. (+1/−1) lies 0.38 eV above the valence-band top and 2.51 eV below the conduction-band bottom. It takes more than one electron at once (negative U), and there the charge 0 lies 0.22 eV higher. (−1/−3) lies 1.37 eV above the valence-band top and 1.52 eV below the conduction-band bottom. It takes more than one electron at once (negative U), and there the charge −2 lies 0.36 eV higher.", "At a charge of −3, one Al atom nearby moves 1.3 Å, to lie between two empty sites, and then has 4 Se at 2.35 to 2.51 Å. At a charge of −1, one Se atom nearby moves 1.0 Å away from the site, and then has 1 Al at 2.37 Å and 1 Se at 2.40 Å, while one other Se atom moves 0.5 Å towards the site. At a charge of +1, one Se atom nearby moves 3.1 Å, into the empty site, and then has 3 Se at 2.37 to 2.75 Å. At a charge of +2, with one unpaired electron and 82% of the atoms' spin on three Se, one Se atom nearby moves 2.6 Å, into the empty site, and then has 3 Se at 2.32 to 2.68 Å.", "At a charge of −1 at least one starting structure didn't settle, or rearranged the whole cell, and is left out. At a charge of −1 or above, the vacancy's holes can bond the anions around it in many ways. So further starting structures brought those anions together, or moved one towards the empty site. The most promising new structures, if any, were also relaxed in r²SCAN, and count where it finds them clearly lower. A still lower one isn't ruled out. That near the valence-band top, and at so high a charge, (+2/+1) may not lie in the gap at all, given the error of the correction for the cell's size.", "At a charge of +1 and +2 it has in effect become Se on Al's site beside a vacancy of Se. No barrier to that change was calculated, so a plain vacancy may persist, with other levels. Only the nearest neighbours are listed, so longer bonds may be left out.", "HSE06 often makes so wide a gap too narrow, by a few tenths of an eV or, in the widest, by over 2 eV, so levels may lie further from one edge or both than is given, and one just inside the true gap may be missed.", "At one or more charges, the potentials at the distant atoms, on which the correction for the supercell's size is aligned, disagree among themselves. So that correction is unusually uncertain there, and the values that it's likeliest to spoil aren't given."], "on_the_method": {"known_error": "This sort of defect wasn't checked systematically, but donors' levels deeper than 0.1 eV were 0.3 eV from measured ones on average, and anion vacancies' 0.5 eV."}}, "run_times": {"this_property": ["Our DFT code, r²SCAN single point (10 atoms, 36 k-points): 8 s on 4 vCPUs (AMD EPYC).", "Our DFT code, HSE06 single point with band energies (10 atoms, 36 k-points, bands at 5 k-points): 94 s on 16 vCPUs (AMD EPYC).", "Our DFT code, r²SCAN single point with band energies (10 atoms, 75 k-points, bands at 4 k-points): 13 s on 4 vCPUs (AMD EPYC).", "Our DFT code, r²SCAN DFPT Γ-point phonons, permittivity and Born charges with their ground state (10 atoms, 60 k-points, further k-points of its own for the field's response): 46 s on 16 vCPUs (AMD EPYC).", "pydefect, finite-size charge corrections, 63 runs: 2 to 3 s each on 4 vCPUs, summing to 2.5 min.", "Its runs, timed or not, include those on the perfect crystal, and the semilocal search for the defect's structures."]}}